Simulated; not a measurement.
{"formula": "PdPtSb", "space_group": "P4/nmm", "property": "electric field gradients and quadrupole couplings", "method": {"name": "r²SCAN", "program": "our DFT code", "known_error": "These runs use's own PAW data, which differ from the ground state's."}, "notes": ["The gradients are for atoms at rest. Vzz is the tensor's principal value of largest size. A coupling is the size of eQVzz/h, for the isotope's tabulated quadrupole moment Q (Stone, IAEA, INDC(NDS)-0833, 2021).", "Spin–orbit coupling is left out, which can move the gradients at and beside Pt and Sb. In our tests it moved some heavy elements' by next to nothing, and Bi's in Bi₂Se₃ by over half.", "We haven't compared a gradient at Pt with measurement, so the known error doesn't cover it."], "caution": "Some of these results are doubtful; see the notes after them.", "values": {"sites": {"Pd": {"Vzz_1e21_V_per_m2": -3.37, "asymmetry": 0.0, "isotope": "105Pd", "quadrupole_coupling_size_MHz": 53.8, "highest_NQR_line_MHz": 16.2}, "Pt": {"Vzz_1e21_V_per_m2": 5.04, "asymmetry": 0.0, "Vzz_axis": "along c"}, "Sb": {"Vzz_1e21_V_per_m2": -11.4, "asymmetry": 0.0, "isotope": "121Sb", "quadrupole_coupling_size_MHz": 150, "highest_NQR_line_MHz": 44.9}}}, "structure": {"origin_choice": 2, "cell": {"a": 4.088, "c": 6.545}, "sites": [["Pd", "2c", 0.25, 0.25, 0.3195], ["Pt", "2a", 0.75, 0.25, 0], ["Sb", "2c", 0.25, 0.25, 0.7201]], "relaxed_in": "r²SCAN", "starting_structure": "a calculated one from the Alexandria database"}, "ground_state": {"method": "r²SCAN", "program": "our DFT code", "energy_above_hull_meV_per_atom": 99, "magnetic_order": "none"}, "notes_on_the_results": {"notes": ["By Löwdin's projections in our DFT code, Pt's d orbitals hold 9.10 electrons, and dxy + dx²−y² − (dxz + dyz)/2 − dz² is +0.02, with z along the axis of Vzz. These counts move charge from anions to cations, so they compare only between sites with like neighbours, and to about 0.03 electron. A positive imbalance makes Vzz more positive, but uneven p orbitals, which aren't counted, often outweigh it.", "The gradient at Pd and Pt is what is left of large parts that cancel. In our repeats of gradients over 0.3 × 10²¹ V/m² that passed our other checks, our DFT code's and VASP's sizes differed by over a quarter at 3 of 36 sites of Pd.", "At Pd and Sb, a coarser mesh of k-points may change the gradient by up to a quarter, or by 0.04 × 10²¹ V/m² where it is small."]}, "run_times": {"this_property": ["Our DFT code, r²SCAN single point with electric field gradients (6 atoms, 3,528 k-points): 62 s on 4 vCPUs (Intel Xeon).", "Our DFT code, r²SCAN single point with electric field gradients on a coarser k-mesh as a check (6 atoms, 1,690 k-points): 47 s on 4 vCPUs (Intel Xeon).", "Our DFT code, r²SCAN single point (6 atoms, 810 k-points): 21 s on 4 vCPUs (Intel Xeon).", "Together these used 8.7 vCPU-minutes."]}}